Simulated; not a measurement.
{"formula": "Y10PdCd3", "space_group": "P6_3/mmc", "property": "Bader charges", "method": {"name": "r²SCAN, with Bader's analysis of an all-electron density by linearised augmented plane waves (LAPW), on the structure that was relaxed by PAW", "program": "The DFT code, after a first analysis in the DFT code", "known_error": "LAPW is used since a first analysis by PAW showed a very flat density between the atoms. There a small change of the density can create, remove or multiply the electrons outside the atoms, and the DFT code warns that even a small error or strain can change an atom's charge by over 1 e. We give no figure for LAPW's own error, and these values are for one functional, one volume and one k-mesh, and for its default basis. A larger basis can still change or remove a faint maximum."}, "notes": ["Sites are numbered by element in the order of the structure's list, and are given only where an element's atoms differ by 0.05 e or more.", "A Bader charge is not an oxidation state: in a salt it's usually smaller, and in an alloy it also counts how the atoms share the space.", "Our own script averages the atoms' charges, and gives any maximum of the density on a bond between two like atoms of a non-metal or metalloid to those atoms.", "Electrons between the atoms, as in an electride, count as an atom's unless the density has a maximum there."], "structure": {"cell": {"a": 9.792, "c": 9.716}, "sites": [["Y", "2a", 0, 0, 0], ["Y", "6h", 0.5437, 0.0874, 0.25], ["Y", "12k", 0.2076, 0.4152, 0.0608], ["Pd", "2c", "1/3", "2/3", 0.25], ["Cd", "6h", 0.884, 0.768, 0.25]], "relaxed_in": "r²SCAN", "starting_structure": "a calculated one from the Materials Project"}, "values": {"mean_charges_e": {"Y": 1.02, "Pd": -2.96, "Cd": -2.12}, "charges_of_unlike_sites_e": {"Y1": 1.22, "Y2": 0.69, "Y3": 1.16}, "mean_basin_volumes_Å3": {"Y": 23.6, "Pd": 37.9, "Cd": 39.8}, "electrons_outside_the_atoms_per_formula_unit": 0.94}, "ground_state": {"method": "r²SCAN", "program": "dft", "energy_above_hull_meV_per_atom": 0, "magnetic_order": "none"}, "notes_on_the_results": {"notes": ["The density has maxima away from the nuclei, whose 0.94 electrons per formula unit belong to no atom.", "Those maxima are faint: on the way to a nearby nucleus the density falls by at most 0.089%. The charges of a formula unit's atoms add up to the electrons outside the atoms, and so depend on them too.", "Without the faint maxima, the charge of one of Y's sites would be about 0.16 e lower, by a rough estimate that shares each maximum equally among its nearest atoms.", "A run by PAW on the same build, with a cutoff of 700 eV, has 0.94 electrons per formula unit outside the atoms, and the same charges within 0.02 e.", "The basins leave out 3% of the cell, where the density is under 0.001 electrons per bohr³ or belongs to no atom."]}, "run_times": {"this_property": ["r²SCAN single point with Bader charges (28 atoms, 5×5×5 k-mesh): 48 s on 16 vCPUs (AMD EPYC).", "r²SCAN all-electron LAPW single point with Bader charges (28 atoms, 5×5×5 k-mesh): 16 min on 4 vCPUs (Intel Xeon).", "r²SCAN single point with Bader charges (28 atoms, 5×5×5 k-mesh, 700 eV cutoff): 69 s on 4 vCPUs (Intel Xeon).", "Together these used 80 vCPU-minutes."]}}